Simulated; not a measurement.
{"formula": "Pd6Zn5As", "space_group": "Immm", "property": "electric field gradients and quadrupole couplings", "method": {"name": "r²SCAN", "program": "dft", "known_error": "In our tests on 74 crystals, 83 quadrupole couplings of various elements lay typically 10% from the measured ones, and within 25% four times in five, though small ones can be far off."}, "notes": ["The gradients are for atoms at rest. Vzz is the tensor's principal value of largest size. A coupling is the size of eQVzz/h, for the isotope's tabulated quadrupole moment Q (Stone, IAEA, INDC(NDS)-0833, 2021). A site's number counts its element's sites in the structure's order."], "caution": "Some of these results are doubtful; see the notes after them.", "structure": {"cell": {"a": 4.29, "b": 6.196, "c": 12.887}, "sites": [["Pd", "4g", 0, 0.2522, 0], ["Pd", "8l", 0, 0.2476, 0.3343], ["Zn", "2b", 0, 0.5, 0.5], ["Zn", "4i", 0, 0, 0.1658], ["Zn", "4j", 0.5, 0, 0.3253], ["As", "2c", 0.5, 0.5, 0]], "relaxed_in": "r²SCAN", "starting_structure": "a calculated one from the Alexandria database"}, "values": {"sites": {"Pd1": {"Vzz_1e21_V_per_m2": null}, "Pd2": {"Vzz_1e21_V_per_m2": null}, "Zn1": {"Vzz_1e21_V_per_m2": 1.77, "asymmetry": 0.55, "isotope": "67Zn", "quadrupole_coupling_size_MHz": 5.23, "highest_NQR_line_MHz": 1.49}, "Zn2": {"Vzz_1e21_V_per_m2": -0.47, "asymmetry": 0.1, "isotope": "67Zn", "quadrupole_coupling_size_MHz": 1.37, "highest_NQR_line_MHz": 0.411}, "Zn3": {"Vzz_1e21_V_per_m2": -1.67, "asymmetry": 0.01, "isotope": "67Zn", "quadrupole_coupling_size_MHz": 4.91, "highest_NQR_line_MHz": 1.47}, "As": {"Vzz_1e21_V_per_m2": 1.97, "asymmetry": 0.72, "Vzz_axis": "along b", "isotope": "75As", "quadrupole_coupling_size_MHz": 14.8, "highest_NQR_line_MHz": 8.01}}}, "ground_state": {"method": "r²SCAN", "program": "dft", "energy_above_hull_meV_per_atom": 67, "magnetic_order": "none"}, "notes_on_the_results": {"notes": ["In 10²¹ V/m², Vzz comes out as +1.02 (asymmetry 0.36) at Pd1 and +0.94 (asymmetry 0.11) at Pd2. That isn't given as a value, since it's what is left of large parts that cancel, on which our codes have disagreed.", "At As, a coarser mesh of k-points changes the gradient by 14%.", "By Löwdin's projections, As's p orbital along the axis of Vzz holds 1.25 electrons, and the two across it 1.29 each on average. These counts move charge from anions to cations, so they compare only between sites with like neighbours, and to about 0.03 electron. In our tests an imbalance of under 0.2 electron followed the gradient poorly.", "At Zn1, Zn2 and Zn3, a coarser mesh of k-points may change the gradient by up to a quarter, or by 0.04 × 10²¹ V/m² where it is small."]}, "run_times": {"this_property": ["r²SCAN single point with electric field gradients, 2 runs (12 atoms): 9 s (540 k-points) and 31 s (1,125 k-points) on 16 vCPUs.", "r²SCAN single point (12 atoms, 540 k-points): 26 s on 16 vCPUs (Intel Xeon).", "Together these used 18 vCPU-minutes."]}}